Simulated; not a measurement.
{"formula": "Cs6PaO6", "space_group": "R-3", "property": "band gap", "method": {"name": "HSE06, without phonons or spin–orbit coupling", "program": "The DFT code, with its own PAW data", "known_error": "We have no test on such magnets, and in our tests on 44 magnetic insulators of 3d metals HSE06 missed the measured gap by 0.7 eV on average."}, "notes": ["Spin–orbit coupling, which is left out, may narrow this gap, as it does those of UO₃'s forms by 0.4 to 1.0 eV (Wei et al., 2025).", "Without it, HSE06's gaps for four of those are 0.3 to 1.3 eV wider than the measured ones.", "HSE06 with spin–orbit coupling isn't set up here for magnets.", "The remaining notes are on the crystal's structure and ground state.", "Few compounds of Pa have been made, so a missing competing phase is likelier than usual.", "Without a U, r²SCAN+rVV10 can turn an insulating oxide or halide with moments into a metal.", "r²SCAN+rVV10 can give a metal moments that are too large, or that the real one lacks, and can choose the wrong order."], "caution": "The crystal's structure or ground state is in some doubt; see the notes after the results.", "structure": {"cell": {"a": 10.711, "c": 9.649}, "sites": [["Cs", "18f", 0.0444, 0.2448, 0.6653], ["Pa", "3a", 0, 0, 0], ["O", "18f", 0.0305, 0.18, 0.1281]], "relaxed_in": "r²SCAN+rVV10", "starting_structure": "a guess, made by putting other elements into another crystal's structure, and relaxing or resizing it with learned potentials"}, "values": {"band_gap_eV": 0.47, "gap_type": null, "least_direct_gap_eV": null, "band_gap_with_spin_orbit_eV": null, "sizes_of_the_largest_moments_within_atomic_spheres_μB": {"O": 0.36}}, "ground_state": {"method": "r²SCAN+rVV10", "program": "dft", "energy_above_hull_meV_per_atom": 0, "band_gap_eV": 0.0, "band_gap_with_spin_orbit_eV": 0.0, "magnetic_order": "ferromagnetic", "kind_of_order_is_decided_in_this_method": false}, "notes_on_the_results": {"notes": ["By itself the majority spin has a gap of 3.55 eV, and the minority spin one of 0.47.", "The band edges were sought over the whole zone, but the least direct gap wasn't.", "HSE06's state is the lowest that the DFT code found in a search among other orbitals, spin states and valences, in the ground state's cell and magnetic order.", "It lies 9.3 meV per atom below the state that HSE06 reaches without a search, which has no gap.", "Atoms of O whose moments are alike in size in r²SCAN+rVV10, at about 0.15 μB, have from 0.05 to 0.36 μB in it.", "Its electrons have less symmetry than the structure, which wasn't relaxed in that state.", "A distortion would probably widen the gap.", "The search can miss a lower state, and doesn't try orders of the charges or orbitals that need a larger cell.", "The gap is from a k-mesh of 54 points, and changes by under 1% on one of 128.", "The remaining notes are on the crystal's structure and ground state.", "The magnetic order is undecided, since a rougher run with opposed spins, which are slight within the atomic spheres, ended near or below parallel spins and wasn't followed up.", "The ground state's Fermi level lies about 0.2 eV below a gap of about 2.6 eV, with 1 hole between them for every 13 atoms."]}, "run_times": {"this_property": ["HSE06 single point (13 atoms, 54 k-points, spin-polarised): 37 s on 16 vCPUs (Intel Xeon).", "HSE06 search for a lower state of the electrons (13 atoms, 54 k-points, spin-polarised): 13 min on 16 vCPUs (Intel Xeon).", "HSE06 single point with a search for the band edges (13 atoms, 54 k-points, spin-polarised): 64 s on 16 vCPUs (Intel Xeon).", "HSE06 single point with a search for the band edges, on a denser k-mesh (13 atoms, 128 k-points, spin-polarised): 1.9 min on 16 vCPUs (Intel Xeon).", "Together these used 4.5 vCPU-hours."]}}